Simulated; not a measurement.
{"formula": "C3H14F2N2O13S2U2", "space_group": "P2_1", "property": "band gap", "method": {"name": "HSE06, without phonons or spin–orbit coupling, but for the values that name the coupling", "program": "dft", "known_error": ""}, "notes": ["The change that spin–orbit coupling makes to the gap is from HSE06 made self-consistent with it.", "HSE06's band edges weren't searched for again with the coupling, so its gap with that may really be narrower.", "Coordinates of k are in the reciprocal axes of the conventional cell."], "caution": "The crystal's structure or ground state is in some doubt; see the notes after the results.", "values": {"band_gap_eV": 4.42, "gap_type": "direct", "valence_top_at": "zone-boundary point k = (0.5, 0, 0)", "conduction_bottom_at": "zone-boundary point k = (0.5, 0, 0)", "least_direct_gap_eV": 4.42, "band_gap_with_spin_orbit_eV": 4.14, "gap_type_with_spin_orbit": "indirect, but nearly direct", "least_direct_gap_with_spin_orbit_eV": 4.16}, "structure": {"cell": {"a": 6.757, "b": 8.027, "c": 14.348, "beta": 96.06}, "sites": [["N", "2a", 0.1223, -0.0025, 0.2348], ["N", "2a", 0.2493, 0.9655, 0.7551], ["H", "2a", 0.0488, 0.4243, 0.6598], ["H", "2a", 0.0833, 0.2198, 0.8412], ["H", "2a", 0.0818, 0.6706, 0.2588], ["H", "2a", 0.1452, 0.8876, 0.7202], ["H", "2a", 0.1303, 0.115, 0.2635], ["H", "2a", 0.1163, 1.0058, 0.1632], ["H", "2a", 0.1875, 0.4784, 0.767], ["H", "2a", 0.2024, 0.1386, 0.6459], ["H", "2a", 0.2349, 0.9576, 0.825], ["H", "2a", 0.2493, 0.9345, 0.2592], ["H", "2a", 0.2601, 0.3737, 0.2112], ["H", "2a", 0.3701, 0.2025, 0.7421], ["H", "2a", 0.3926, 0.9222, 0.7466], ["H", "2a", 0.311, 0.4429, 0.312], ["U", "2a", 0.3855, 0.7104, 0.4883], ["U", "2a", 0.4025, 0.7758, 0.0195], ["C", "2a", 0.061, 0.2294, 0.7648], ["C", "2a", 0.0568, 0.411, 0.7356], ["C", "2a", 0.2282, 0.1412, 0.7221], ["O", "2a", 0.0211, 0.2528, 0.3537], ["O", "2a", 0.0715, 0.8395, 0.4949], ["O", "2a", 0.0886, 0.9208, 0.0265], ["O", "2a", 0.0662, 0.3201, 0.1229], ["O", "2a", 0.1466, 0.5093, 0.4224], ["O", "2a", 0.1668, 0.5823, 0.0618], ["O", "2a", 0.2516, 0.3273, 0.9863], ["O", "2a", 0.2614, 0.2465, 0.4919], ["O", "2a", 0.363, 0.7016, 0.9027], ["O", "2a", 0.3782, 0.7918, 0.3722], ["O", "2a", 0.3679, 0.3876, 0.2614], ["O", "2a", 0.3813, 0.6253, 0.6015], ["O", "2a", 0.4407, 0.8473, 0.1373], ["S", "2a", 0.0894, 0.334, 0.4423], ["S", "2a", 0.0997, 0.4099, 0.0376], ["F", "2a", 0.4273, 0.0308, 0.9443], ["F", "2a", 0.4548, 0.9685, 0.5541]], "relaxed_in": "r²SCAN+rVV10", "starting_structure": "a measured one from the Crystallography Open Database"}, "ground_state": {"method": "r²SCAN+rVV10", "program": "dft", "energy_above_hull_meV_per_atom": 74, "band_gap_eV": 2.64, "band_gap_with_spin_orbit_eV": 2.27, "magnetic_order": "none"}, "notes_on_the_results": {"notes": ["The conduction bands are as low at the zone-boundary point k = (0, 0, 0.5), to within 0.01 eV.", "A uranyl group also absorbs light from about 2.5 eV (Skrodzki et al., 2018, Sci. Rep. 8, 11629), by an excitation within the group, which a band gap leaves out.", "The remaining notes are on the crystal's structure and ground state.", "The ground state's band edges weren't searched for again with spin–orbit coupling, so its gap with that may be too wide."]}, "run_times": {"this_property": ["HSE06 single point with band energies (76 atoms, 18 k-points, bands at 6 k-points): 13 min on 32 vCPUs (AMD EPYC).", "HSE06 single point with band energies (76 atoms, 6 k-points, bands at 4 k-points): 10 min on 16 vCPUs (AMD EPYC).", "HSE06+SOC single point with band energies (76 atoms, 6 k-points, bands at 4 k-points): 24 min on 32 vCPUs (Intel Xeon).", "Together these used 22 vCPU-hours."]}}